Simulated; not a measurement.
{"step": "PtCl2(CO)2* → PtCl2(CO)* + CO*", "face": "PtSi(011)", "about": "Part of a network of reactions for the thermal atomic layer deposition of PtSi on itself. The slab was cut from the crystal at rev-vdW-DF2's lattice (a = 5.657, b = 3.626, c = 5.967 Å), and is 8.2 Å thick, with its lowest 50% of atoms held and Si outermost. In rev-vdW-DF2 it had the lowest surface energy of 37 endings of 9 low-index faces that aren't polar, each in its smallest cell, at chemical potentials midway between those of the film's equilibria with its two neighbouring solids. In rev-vdW-DF2's tests of this slab with Cl, CO and an adatom, a finer k-mesh than the energies' moved an energy of adsorption by up to 0.02 eV (1.4%), and more held layers by 0.11 eV (9.7%), where the percentages are of those energies' mean size.", "method": "Plane-wave PAW DFT in our DFT code. rev-vdW-DF2 made the structures and vibrations, from starts that learned potentials proposed, and r²SCAN+rVV10, optB88-vdW and RPBE are single points on those structures. optB88-vdW is close kin to rev-vdW-DF2, so their agreement shows little, and RPBE has no dispersion, so it binds large fragments too weakly. A star marks what is adsorbed. Each fragment is alone in its cell on a clean face, where a film that grows is crowded and rough. Energies are electronic, with no zero-point energy unless they say so. The slab is Pt48Si48, with its lowest 48 atoms held, in a cell of 1.58 nm² by 25 Å, with a dipole correction. Its k-mesh is 2×2 shifted for structures and 2×2 shifted for energies, which are extrapolated from a Gaussian smearing of 0.2 eV. Each energy had a search for lower electronic states. rev-vdW-DF2's also tested for a magnet, and the other methods have spin only where it found one. Wavenumbers are with the slab held still, so by the reduced mass the stretch of a bond to one of its atoms is too low, by up to about half where that atom is much the lighter. Reactants and products are each at their lowest found, and apart, from runs that aren't among those timed here. For a metal complex that any cycle doses, a whole silane, H2, O2, O3 and N2O, that is only among the forms in which it lands from the gas. Free molecules and solids were relaxed in rev-vdW-DF2 too, in cells and meshes of their own, and each method has one cutoff for them and the slab. Atoms count as bonded within 1.22 times the sum of their covalent radii plus 0.1 Å, and hollows of different stacking aren't told apart.", "search": "The learned potential PET-MAD began 18 scans and 40 guesses with the bonds half made, and refined the lowest, which it also tried at 24 other places. Another learned potential climbed from 32 copies of the lowest tops. DFT tried 4 of the lowest paths, and a lower one may exist. Moves between sites and conformers are taken to be faster than the step. One calculator jumped between all these structures, which is the likely cause of any warning on its trajectory's energy.", "known_errors": ["Against 15 barriers of small molecules on Ru, Rh, Ir and NiAl, derived from measurements (three are those of functionals that match molecular beams, one of them RPBE), the mean absolute error was 0.41 eV (46% of the mean size) in rev-vdW-DF2, 0.50 (55%) in r²SCAN+rVV10, 0.35 (39%) in optB88-vdW and 0.16 (18%) in RPBE. On average rev-vdW-DF2 put the 7 from the gas 0.56 eV (77%) too low, the 5 splittings on the surface 0.29 eV (31%) too low and the 3 recombinations 0.28 eV (22%) too high. In rev-vdW-DF2, 29 differences between them of over 0.2 eV (0.87 on average) were 58% off, and 86% had the right sign. So rev-vdW-DF2 missed our pass mark (0.2 eV and 25%, with differences under 50% off and 85% right in sign). RPBE met it. Trends between faces are barely tested. No measured case had a halogen, a precursor or a large ligand, or was on Mo or a silicide.", "In all 26 whole reactions that were checked against tabulated enthalpies (of metal halides, carbonyls and RuO₄), all four methods put the way from the gaseous precursor to the film too far uphill, by a mean 1.6 to 1.9 eV a molecule (47% to 57% of the mean size). Their spread doesn't show this error, and how it's shared among the steps is unknown.", "A random 162 steps were searched again on PET-MAD alone, about three times as hard and from another seed. In rev-vdW-DF2 its top was over 0.1 eV lower (about 14% of a typical barrier) in 24, and that much higher in 11. Only 10 of the lower ones were converged saddles that lead to the products, and those were at most 0.5 eV lower.", "As a test of the program alone, VASP made r²SCAN+rVV10 single points on the same structures for 1099 steps of smaller fragments without spin. Its barriers differed from our DFT code's by a mean 0.004 eV (0.6% of their mean size), and by at most 0.03."], "outcome": "On the lowest proposed path DFT couldn't converge this step's saddle, so the barrier is only an estimate, which may be too high or too low. The top is no stationary point: DFT relaxed it with its reacting coordinates held where PET-MAD's path was highest, and with springs on any other bond within the adsorbate that was about to part. ", "reaction_energy_eV": {"rev-vdW-DF2": -0.44, "r²SCAN+rVV10": -0.62, "optB88-vdW": -0.46, "RPBE": -1.12, "range": "0.68 eV, 103% of their mean size (0.18 eV without RPBE)", "signs": "agree"}, "in_rev-vdW-DF2": {"apart": {"PtCl2(CO)2*": "Pt to 1 Pt and 1 Si; C to 1 Si; Cl to 1 Pt (×2)", "PtCl2(CO)*": "Pt to 1 Si; Cl to 1 Si", "CO*": "C to 1 Si"}, "at_the_top": {"bonds_to_the_slab_Å": {"Pt1–Si(s)": [2.43], "C2–Si(s)": [1.93], "Cl7–Si(s)": [2.12]}, "own_bonds_Å": {"C2–O3": 1.15, "Pt1–C4": 1.85, "C4–O5": 1.15, "Pt1–Cl6": 2.35, "Pt1–Cl7": 2.69}, "bader_charge_e": -1.54, "bader_charges_e": {"Pt1": 0.06, "C2": 0.67, "O3": -1.06, "C4": 1.02, "O5": -1.1, "Cl6": -0.46, "Cl7": -0.67}, "work_function_eV": {"clean": 5.07, "with_it": 5.12}, "largest_move_of_a_slab_atom_Å": 0.16, "wavenumbers_cm-1": "97i 27 31 46 59 72 77 92 102 119 164 249 283 288 298 328 452 468 510 1952 2037", "structure_Å": "Pt1 0.00 0.00 2.16; C2 -0.20 2.48 1.40; O3 -0.44 3.32 2.15; C4 1.80 -0.15 2.54; O5 2.93 -0.27 2.77; Cl6 -2.32 0.33 1.97; Cl7 -0.58 -2.62 1.95; Si(s) 0.33 1.19 0.07; Si(s) -0.89 -2.27 -0.12"}}, "notes": ["In RPBE the top lies below the reactants or the products, so the barrier is only the rise to the higher of those."], "doubts": ["Some of these results are doubtful; see the notes after them."], "notes_on_the_results": {"doubts": ["PtCl2(CO)2* has a pose 0.34 eV lower in rev-vdW-DF2 that counts as broken, though its Pt–Cl distance is only 2.81 Å, so its energy depends on where a bond is taken to end.", "On PET-MAD the molecule broke as it landed in 97 of 112 tries, so it probably also has a faster way to split than this one."]}, "run_times": ["a search for a fragment's poses with the learned potential PET-MAD (103 atoms): 3,797 s on 16 vCPUs (Intel Xeon).", "a search for a step's saddles with the learned potential PET-MAD (103 atoms): 1,959 s on 16 vCPUs (AMD EPYC).", "rev-vdW-DF2 search for a saddle and its ends in our DFT code, with the learned potential PET-MAD choosing the steps (103 atoms): 3,713 s on 16 vCPUs (Intel Xeon).", "rev-vdW-DF2 relaxation of a slab in our DFT code (96 atoms): 43 s on 16 vCPUs (AMD EPYC).", "rev-vdW-DF2 single point on a slab in our DFT code, with a search for lower electronic states, 3 runs (96 to 103 atoms): 25 to 295 s each on 16 vCPUs (AMD EPYC).", "r²SCAN+rVV10 single point on a slab in our DFT code, with a search for lower electronic states, 2 runs (96 to 103 atoms): 137 to 276 s each on 16 vCPUs (AMD EPYC, Intel Xeon).", "optB88-vdW single point on a slab in our DFT code, with a search for lower electronic states, 2 runs (96 to 103 atoms): 42 to 214 s each on 16 vCPUs (AMD EPYC, Intel Xeon).", "RPBE single point on a slab in our DFT code, with a search for lower electronic states, 2 runs (96 to 103 atoms): 25 to 181 s each on 16 vCPUs (AMD EPYC, Intel Xeon).", "searches for saddles and their ends with a learned potential, and not DFT (103 atoms): 52 s on one shared H100.", "rev-vdW-DF2 force constants of an adsorbate by finite differences in our DFT code, 2 runs (103 atoms): 454 to 1,264 s each on 16 vCPUs (AMD EPYC, Intel Xeon)."]}